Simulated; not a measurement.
{"defect": "As in place of Ga (an antisite)", "place": "6.5 Å into the In₀.₅Ga₀.₅As from interface 1, the upper cation-terminated (001) face of In₀.₅Ga₀.₅As under Al₂O₃", "stack": "Al₂O₃ on cation-terminated In₀.₅Ga₀.₅As(001)", "series": ["As on the Ga site of In₀.₅Ga₀.₅As in a stack of Al₂O₃ on cation-terminated In₀.₅Ga₀.₅As(001), by its depth at interface 1, the upper cation-terminated (001) face of In₀.₅Ga₀.₅As under Al₂O₃"], "model": "The clean cell has 262 atoms and is 11.8 × 11.7 Å in the plane. It repeats 19 Å of In₀.₅Ga₀.₅As and 13 Å of amorphous Al₂O₃, with no vacuum. The cell is a periodic stack of 19 Å of In₀.₅Ga₀.₅As(001), at its own r²SCAN lattice in the plane, and 13 Å of amorphous Al₂O₃, of about 3.2 g/cm³. The alloy is ordered, with In and Ga in alternate planes that are normal to the interface. The channel's two faces have 19 In–O, 14 Ga–O and 2 Ga–H bonds. The film has just enough oxygen to close every shell. The learned potentials NEP89 and PET-MAD melted the film and cooled it over about 140 ps, with restraints that kept the faces' chosen bonds, the layers and a small dipole, and kept it from crystallising. It was chosen from several such quenches for a clean gap and a weak field in the channel, in r²SCAN. r²SCAN made and undid 12 defects in it, to let it settle, and relaxed its atoms and its period. A real interface has many local structures, and this is only one model. The disorder of so small a cell leaves a built-in field of about 0.5 V/nm in the film, in HSE06, which shifts its levels with depth.", "method": "Plane-wave PAW DFT in our DFT code, with waves that fade out about a cutoff of 510 eV and end at 561, the one k-point (¼, ¼, ¼) and 0.01 eV of Gaussian smearing. The meta-GGA r²SCAN and the screened hybrid HSE06 each relaxed all the atoms, at a fixed lattice. The learned potential PET-MAD, which knows no charge, relaxed 46 starts near this site and proposed 16 forms. Rough neutral single points, and then the relaxed states' orbitals, suggested which charges could be stable with the Fermi level between about -0.3 and 1.1 eV on HSE06's scale below. No charge past ±4 was tried, nor past ±2 in a cell that differs from the clean one only by an O atom or an added H. r²SCAN relaxed the likeliest forms, and some that were built by rule, with the charge +2, +1, 0, −1 or −2. In each charge that it held, it also relaxed any new form among the lowest two that another learned potential found from those forms and 32 or more distortions. That search had two rounds, whose starts and forms are counted together, repeats included. The second had more and other distortions, and handed up to twice as many forms to r²SCAN. HSE06 relaxed the lowest of them and further starts, with the charge +2, +1, 0, −1 or −2. Each charge's lowest state was then solved again, in every functional, with a free spin and a search for lower electronic states. A charge counts only if it stays at the defect. Its periodic images are removed by this study's own solution of Komsa and Pasquarello's model, with a Gaussian charge and a fitted dipole between layers of calculated permittivity, lined up at the far atoms. As a check, HSE06 relaxed each state again in a cell of twice the area, without that search. A layer's band edges are calculated apart, in the same functional on a k-mesh, and lined up by the potential at its inner atoms. They are the bulk material's, and lack a thin layer's confinement, though a monolayer's are those of the lone sheet. A crystal's have r²SCAN's shift from spin–orbit coupling, which nothing else has, and a glass's lie in the tails of its bands. No energy has vibrations or temperature.", "known_errors": "Against 10 measured levels of dangling bonds at Si and SiC under SiO₂, HSE06 was 0.58 eV off on average (28% of the gap). That failed our check, as it did no better between like cases than predicting no change. On Si its +1/0 levels were on average 0.31 eV too low (28%), and its 0/−1 levels 0.13 eV too high (12%). On SiC those of a C adatom over a second-layer C, which may not be the measured centre, were 2.01 eV too high (62%). Against 46 measured levels of main-group defects in bulk crystals, placed in the middle of such stacks' channels, HSE06 gave a value for 43, and was 0.13 eV off on average (7% of the gap). That missed our marks, but beat predicting no change between like cases. Against 24 measured levels of transition metals placed likewise, HSE06 was 0.18 eV off on average (13% of the gap). That passed our check. Against 9 measured levels in insulators, which are less surely assigned, HSE06 gave a value for 7, and was 0.54 eV off on average (8% of the insulator's calculated gap), mostly too low. That missed our marks, but beat predicting no change between like cases. Against 36 measured valence offsets at insulators, HSE06 was 0.73 eV off on average (36% of their size), mostly too low. That missed our marks, but beat predicting no change between like cases. HSE06's isotropic hyperfine couplings were a median of 22% from 9 measured ones. That missed our marks, but beat predicting no change between like cases. This stack's HSE06 barrier for holes from In₀.₅Ga₀.₅As into amorphous Al₂O₃, as a mean over its interfaces, is 0.50 eV (19%) under one laboratory's measurement. This stack's HSE06 barrier for electrons from the valence edge of In₀.₅Ga₀.₅As into amorphous Al₂O₃, as a mean over its interfaces, is 0.08 eV (2%) under the median of 2 laboratories' measurements. A 4×4 k-mesh moved r²SCAN's formation energies of seven defects by up to 0.03 eV (about 1%) in a stack on Si that is 12 Å wide, and a Si vacancy's by 0.18 eV (about 5%) in one of 11 Å. The search for forms had one round unless the method says two, and it can miss a lower one, above all in a glass. After one round, a harder search put some charge over 0.1 eV lower in r²SCAN in 18 of 70 random defects, by 0.55 eV on average (19% of those formation energies) and up to 1.3. After two, a third round did so in 8 of 50 others, by 0.47 eV on average (23% of those formation energies) and up to 1.0. A state with fewer than two unpaired electrons had our DFT code's light search for lower electronic states, and its standard one lowered none of 180 such states. In 139 defects, VASP's r²SCAN levels on the same structures differed by 0.02 eV on average (0.8% of the first layer's HSE06 gap).", "conventions": "Edges, levels and orbitals count from each functional's own valence edge of In₀.₅Ga₀.₅As, where that layer comes nearest to the defect. A formation energy has the Fermi level there, and exchanges atoms with grey As and α-Ga. A solid element has its r²SCAN structure, with rVV10 for As, a dense k-mesh, and no spin unless it's Cr, Mn, Fe, Co or Ni. A hybrid's energy for a metal is a doubtful zero, as the program often warned there of an unstable state, and its search lowered Co and Ni by 0.1 to 0.3 eV an atom. Atoms keep their numbers in the clean stack. The near atoms' places count from the defect's centre, with z across the layers. Each is at its periodic image nearest that, so a bond may cross the cell's edge. An IAO charge is an atom's charge in our DFT code's intrinsic atomic orbitals. A distortion includes any shift of whole layers against each other, which so small a cell can exaggerate.", "the_site_in_the_clean_stack_in_HSE06": {"atoms": [{"atom": "Ga72", "bonds_angstrom": ["As 2.467", "As 2.476", "As 2.484", "As 2.495"], "bond_angles_degrees": [105.2, 107.1, 108.2, 108.4, 112.7, 115.3], "iao_charge": 0.1}]}, "band_edges_eV": {"HSE06": {"In₀.₅Ga₀.₅As": {"valence": 0.0, "conduction": 0.52}, "amorphous Al₂O₃": {"valence": -2.4, "conduction": 3.04}}, "HISS": {"In₀.₅Ga₀.₅As": {"valence": 0.0, "conduction": 0.84}, "amorphous Al₂O₃": {"valence": -2.91, "conduction": 3.6}}, "TASK": {"In₀.₅Ga₀.₅As": {"valence": 0.0, "conduction": 0.83}, "amorphous Al₂O₃": {"valence": -1.94, "conduction": 4.18}}, "r²SCAN": {"In₀.₅Ga₀.₅As": {"valence": 0.0, "conduction": 0.19}, "amorphous Al₂O₃": {"valence": -1.78, "conduction": 2.6}}, "G₀W₀ from HSE06, in the bulk crystal, on HSE06's scale, with no like correction to the defect's levels": {"known_error": "G₀W₀'s edges aren't shown to be better than the hybrids'. It has no vertex terms or vibrations, its gap of Si is 1.41 eV, or 26% over the 1.12 measured at room temperature, and a start from r²SCAN made seven crystals' gaps 6 to 15% narrower.", "In₀.₅Ga₀.₅As": {"valence": -0.53, "conduction": 0.14}}}, "lowest held charges as the Fermi level rises through the gap of In₀.₅Ga₀.₅As": {"HSE06": ["+1", "0"], "HISS": ["+1", "0"], "TASK": ["+1", "0"], "r²SCAN": ["+1", "0"]}, "charge_transition_levels": [{"charges": "+1/0", "eV": {"HSE06": 0.4, "HISS": 0.57, "TASK": 0.32, "r²SCAN": 0.17}, "against In₀.₅Ga₀.₅As": {"in the gap": ["HSE06", "HISS", "TASK", "r²SCAN"]}, "in_HSE06": {"both_charges_can_be_the_lowest": true, "mass_weighted_distortion_angstrom_root_u": 4.5, "from the edges of In₀.₅Ga₀.₅As, eV": {"over_valence": 0.4, "under_conduction": 0.12}, "from the edges of amorphous Al₂O₃, eV": {"over_valence": 2.8, "under_conduction": 2.64}, "at the fixed atoms of charge +1": {"vertical_level_eV": 0.59, "relaxation_energy_eV": 0.2}, "at the fixed atoms of charge 0": {"vertical_level_eV": 0.17, "relaxation_energy_eV": 0.23}, "eV in a cell of twice the area": 0.42}}], "U = E(q+1) + E(q−1) − 2E(q), in eV, by q": {"0": {"r²SCAN": 0.99}}, "charge_states": [{"charge": "+1", "formation_energy_eV": {"HSE06": 1.78, "HISS": 1.82, "r²SCAN": 1.9}, "in_HSE06": {"net_spin_moment_mu_B": 1, "atoms": [{"atom": "As263", "bonds_angstrom": {"As80": 2.499, "As64": 2.529, "As79": 2.579, "As63": 2.6}, "bond_angles_degrees": [104.0, 106.1, 108.6, 108.8, 109.3, 119.7], "iao_charge": 0.25}], "new_bonds_angstrom": {"As63–As263": 2.6, "As64–As263": 2.53, "As79–As263": 2.58, "As80–As263": 2.5}, "largest_move_of_a_host_atom_angstrom": {"within 5 Å": 0.15, "beyond": 0.07}, "hirshfeld_spins": {"As63": 0.21, "As79": 0.18, "As64": 0.11, "As263": 0.08}, "hyperfine_couplings_MHz": [{"atom": "As263", "isotope": "As-75", "isotropic": 2392.7, "principal_values": [2363.1, 2390.5, 2424.3]}, {"atom": "As63", "isotope": "As-75", "isotropic": 312.9, "principal_values": [237.8, 241.5, 459.4]}, {"atom": "As79", "isotope": "As-75", "isotropic": 230.6, "principal_values": [164.9, 170.7, 356.3]}, {"atom": "As64", "isotope": "As-75", "isotropic": 122.8, "principal_values": [84.0, 85.0, 199.3]}], "localised_orbitals": [{"eV": -0.06, "spin": "up", "filling": 1.0, "share_on_the_near_atoms": 0.71, "largest_shares": {"As63": 0.17, "As79": 0.15, "As263": 0.11, "As64": 0.1}}, {"eV": 0.55, "spin": "down", "filling": 0.0, "share_on_the_near_atoms": 0.71, "largest_shares": {"As63": 0.16, "As79": 0.14, "As263": 0.1, "As64": 0.1}}], "included_correction_for_periodic_images_eV": 0.04, "near_atoms_angstrom": {"As263": [0.09, 0.04, 0.04], "As79": [-1.18, -1.47, 1.69], "As64": [1.58, -1.4, -1.42], "As63": [-1.23, 1.67, -1.5], "As80": [1.52, 1.48, 1.5], "In71": [-2.77, -2.85, 0.08], "In55": [-2.81, 0.1, -2.9], "Ga56": [0.14, -2.82, -2.93], "In87": [-2.84, 0.18, 2.93], "In69": [-2.79, 3.11, 0.05], "Ga86": [0.14, 3.05, 2.9], "In67": [3.15, -2.85, 0.15], "In51": [3.11, 0.14, -2.93], "Ga54": [0.2, 3.09, -2.96], "In83": [3.01, -0.05, 3.1], "Ga88": [0.24, -2.98, 3.16], "In65": [3.13, 3.03, 0.03]}}, "change of HSE06's formation energy in a cell of twice the area, eV": 0.02, "higher_forms_without_the_electronic_search": {"r²SCAN": [{"eV_higher": 1.09, "net_spin_moment_mu_B": 1, "new_bonds_angstrom": {"As63–As263": 2.46, "As64–As263": 2.5, "As80–As263": 2.47}}]}}, {"charge": "0", "formation_energy_eV": {"HSE06": 2.17, "HISS": 2.39, "r²SCAN": 2.07}, "in_HSE06": {"net_spin_moment_mu_B": 0, "atoms": [{"atom": "As263", "bonds_angstrom": {"As80": 2.517, "As64": 2.542, "As79": 2.646, "As63": 2.651}, "bond_angles_degrees": [100.9, 102.6, 105.2, 108.7, 108.8, 127.9], "iao_charge": 0.21}], "new_bonds_angstrom": {"As63–As263": 2.65, "As64–As263": 2.54, "As79–As263": 2.65, "As80–As263": 2.52}, "largest_move_of_a_host_atom_angstrom": {"within 5 Å": 0.29, "beyond": 0.17}, "localised_orbitals": [{"eV": 0.21, "spin": "both", "filling": 1.0, "share_on_the_near_atoms": 0.72, "largest_shares": {"As63": 0.19, "As79": 0.18, "As263": 0.11, "As64": 0.07}}], "included_correction_for_periodic_images_eV": 0.0, "near_atoms_angstrom": {"As263": [0.0, 0.0, 0.0], "As80": [1.48, 1.43, 1.45], "As64": [1.59, -1.39, -1.41], "As79": [-1.12, -1.57, 1.81], "As63": [-1.18, 1.79, -1.56], "In71": [-2.73, -2.84, 0.15], "In55": [-2.77, 0.18, -2.87], "Ga56": [0.17, -2.8, -2.92], "In87": [-2.82, 0.1, 2.93], "Ga86": [0.14, 3.0, 2.87], "In69": [-2.77, 3.11, -0.01], "In67": [3.14, -2.85, 0.15], "In51": [3.11, 0.15, -2.92], "In83": [2.97, -0.07, 3.07], "In65": [3.1, 3.0, 0.02], "Ga54": [0.17, 3.18, -3.02], "Ga88": [0.2, -3.08, 3.23]}}, "change of HSE06's formation energy in a cell of twice the area, eV": 0.05, "higher_forms_without_the_electronic_search": {"r²SCAN": [{"eV_higher": 0.41, "net_spin_moment_mu_B": 0, "new_bonds_angstrom": {"As63–As263": 2.46, "As64–As263": 2.49, "As80–As263": 2.47}}, {"eV_higher": 0.48, "net_spin_moment_mu_B": 0, "new_bonds_angstrom": {"As64–As263": 2.5, "As79–As263": 2.46, "As80–As263": 2.47}}, {"eV_higher": 0.55, "net_spin_moment_mu_B": 0, "new_bonds_angstrom": {"As63–As263": 2.5, "As79–As263": 2.5, "As80–As263": 2.45}}]}}], "HSE06's levels beyond that range, without the electronic search, eV": {"0/−1": 1.43, "0/−2": 1.46}, "charges_tried_and_not_held": {"HSE06": {"+2": "the charge or a change of bonds went elsewhere in the stack"}, "r²SCAN": {"+2": "the charge or a change of bonds went elsewhere in the stack"}}, "agreement_of_the_functionals": {"formation_energies_of_one_sign": "2 of 2"}, "run_times": ["r²SCAN relaxation in our DFT code, 18 runs (262 atoms): 113 to 1,012 s each on 16 vCPUs (AMD EPYC, Intel Xeon).", "search of the defect's forms with the learned potential PET-MAD, 2 runs (262 atoms): 104 to 217 s each on 16 vCPUs (AMD EPYC).", "r²SCAN single point with a search for lower states in our DFT code, 5 runs (262 atoms): 114 to 202 s each on 32 vCPUs (AMD EPYC).", "r²SCAN rough single points on the proposed forms in our DFT code, 4 runs (262 atoms): 129 to 433 s each on 16 vCPUs (AMD EPYC, Intel Xeon).", "relaxations with a learned potential, and not DFT, 8 runs (262 atoms): 5 to 12 s each on one shared H100.", "r²SCAN relaxation in our DFT code, 10 runs (262 atoms): 14 to 34 s each on one H100.", "HSE06 relaxation in our DFT code (262 atoms): 330 s on 32 vCPUs (AMD EPYC).", "HSE06 single point with a search for lower states in our DFT code, 5 runs (262 atoms): 55 to 79 s each on one H200.", "HSE06 relaxation in our DFT code, 9 runs (262 to 524 atoms): 22 to 121 s each on one H200.", "HISS single point with a search for lower states in our DFT code (262 atoms): 73 s on one H200.", "HISS single point with a search for lower states in our DFT code, 2 runs (262 atoms): 74 to 77 s each on one H100.", "TASK single point with a search for lower states in our DFT code, 3 runs (262 atoms): 120 to 206 s each on 32 vCPUs (AMD EPYC)."]}